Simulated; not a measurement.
{"formula": "Mn2SiO4", "space_group": "Pnma", "property": "phonon spectrum", "method": {"name": "harmonic phonons by finite displacements in r²SCAN+U", "program": "The DFT code for the forces and phonopy 4.13 for the interpolation, with our own scripts for the force constants and sums", "known_error": "In our tests of r²SCAN on magnetic insulators, mostly with a U, the highest optical frequency at Γ, without any longitudinal shift, was typically 1% from the measured one and at worst 35% (17 crystals), and the entropy, which lacks the spins' part, up to 22% too low (4)."}, "notes": ["The force constants are from frozen waves at 10 distinct wavevectors, on a superlattice that is at least 15 Å across.", "The LO–TO splitting is from Born charges and ε∞ found by perturbation theory with PBEsol+U, on the crystal as relaxed in PBEsol+U, with a U of 3.9 eV on Mn, so the longitudinal modes and the highest frequency are less sure than the rest.", "The optical frequencies at Γ are without the shift of the longitudinal modes.", "The sums over the modes are given whether or not the crystal survives to each temperature, and leave out anharmonicity, thermal expansion and the spins' part.", "An instability between the calculated wavevectors could be missed, as could a weak one to a uniform strain.", "The Debye temperature is that of a Debye spectrum with the same mean frequency, and can lie far from the usual one, which rests on the sound waves.", "The dispersion's lines are in the reciprocal axes of the conventional cell, and run from Γ up to the wave that doubles the primitive cell. A point with * is interpolated, which is least sure for the lowest branches, and can make a real mode imaginary. At ζ = 0 the longitudinal modes have their shift for that direction.", "Wavevectors q are in the reciprocal axes of the conventional cell.", "The remaining notes are on the crystal's structure and ground state.", "In our tests on oxides of divalent Mn or Ni, the gap in r²SCAN with a U was mostly too narrow, by up to 1.8 eV.", "r²SCAN+U can choose the wrong magnetic order, or give one to a crystal that really has none."], "values": {"has_imaginary_modes": false, "highest_frequency_cm-1": 1018, "optical_frequencies_at_gamma_cm-1": [51, 99, 101, 110, 116, 120, 126, 136, 141, 149, 151, 162, 165, 168, 168, 175, 176, 180, 182, 199, 216, 218, 229, 241, 243, 244, 248, 263, 264, 269, 274, 277, 281, 281, 283, 290, 298, 298, 302, 310, 312, 322, 328, 334, 341, 374, 382, 385, 395, 418, 424, 433, 452, 464, 466, 489, 490, 502, 533, 540, 542, 544, 549, 561, 575, 807, 812, 816, 816, 838, 841, 845, 861, 869, 884, 893, 909, 934, 938, 944, 945], "highest_longitudinal_frequency_at_gamma_cm-1": 1018, "frequencies_at_zone_boundary_cm-1": {"q = (1/2, 0, 0)": [44, 44, 57, 57, 94, 94, 94, 94, 128, 128, 145, 145, 149, 149, 157, 157, 174, 174, 179, 179, 185, 185, 196, 196, 239, 239, 239, 239, 253, 253, 256, 256, 270, 270, 288, 288, 288, 288, 298, 298, 305, 305, 322, 322, 324, 324, 344, 344, 383, 383, 385, 385, 422, 422, 447, 447, 465, 465, 494, 494, 530, 530, 543, 543, 543, 543, 570, 570, 811, 811, 817, 817, 840, 840, 864, 864, 889, 889, 910, 910, 936, 936, 949, 949], "q = (0, 0, 1/2)": [75, 75, 102, 102, 107, 107, 115, 115, 126, 126, 128, 128, 135, 135, 171, 171, 176, 176, 185, 185, 196, 196, 213, 213, 215, 215, 217, 217, 218, 218, 234, 234, 253, 253, 272, 272, 274, 274, 292, 292, 296, 296, 310, 310, 311, 311, 352, 352, 400, 400, 418, 418, 448, 448, 468, 468, 475, 475, 487, 487, 495, 495, 519, 519, 550, 550, 573, 573, 812, 812, 822, 822, 846, 846, 859, 859, 873, 873, 878, 878, 957, 957, 1002, 1002], "q = (1/2, 0, 1/2)": [76, 76, 94, 94, 109, 109, 115, 115, 126, 126, 135, 135, 138, 138, 176, 176, 177, 177, 182, 182, 190, 190, 210, 210, 216, 216, 218, 218, 218, 218, 234, 234, 255, 255, 274, 274, 275, 275, 288, 288, 292, 292, 311, 311, 313, 313, 352, 352, 401, 401, 422, 422, 447, 447, 463, 463, 476, 476, 488, 488, 494, 494, 519, 519, 553, 553, 570, 570, 816, 816, 819, 819, 849, 849, 855, 855, 873, 873, 878, 878, 957, 957, 1002, 1002], "q = (0, 1/2, 0)": [87, 87, 94, 94, 99, 99, 129, 129, 134, 134, 141, 141, 151, 151, 165, 165, 175, 175, 183, 183, 193, 193, 200, 200, 220, 220, 224, 224, 247, 247, 264, 264, 264, 264, 269, 269, 281, 281, 299, 299, 313, 313, 318, 318, 323, 323, 336, 336, 393, 393, 402, 402, 412, 412, 436, 436, 480, 480, 496, 496, 534, 534, 536, 536, 555, 555, 559, 559, 810, 810, 818, 818, 835, 835, 837, 837, 919, 919, 923, 923, 936, 936, 945, 945], "q = (1/2, 1/2, 0)": [89, 89, 89, 89, 108, 108, 108, 108, 143, 143, 143, 143, 160, 160, 160, 160, 184, 184, 184, 184, 196, 196, 196, 196, 221, 221, 221, 221, 244, 244, 244, 244, 273, 273, 273, 273, 291, 291, 291, 291, 319, 319, 319, 319, 328, 328, 328, 328, 395, 395, 395, 395, 428, 428, 428, 428, 486, 486, 486, 486, 535, 535, 535, 535, 557, 557, 557, 557, 814, 814, 814, 814, 836, 836, 836, 836, 922, 922, 922, 922, 940, 940, 940, 940], "q = (1/2, 1/2, 1/2)": [96, 96, 96, 96, 140, 140, 140, 140, 142, 142, 142, 142, 162, 162, 162, 162, 182, 182, 182, 182, 196, 196, 196, 196, 205, 205, 205, 205, 220, 220, 220, 220, 267, 267, 267, 267, 280, 280, 280, 280, 308, 308, 308, 308, 322, 322, 322, 322, 434, 434, 434, 434, 452, 452, 452, 452, 476, 476, 476, 476, 501, 501, 501, 501, 558, 558, 558, 558, 818, 818, 818, 818, 843, 843, 843, 843, 895, 895, 895, 895, 972, 972, 972, 972], "q = (0, 1/2, 1/2)": [102, 102, 102, 102, 133, 133, 135, 135, 141, 141, 142, 142, 149, 149, 173, 173, 177, 177, 185, 185, 190, 190, 200, 200, 205, 205, 212, 212, 220, 220, 220, 220, 262, 262, 271, 271, 278, 278, 285, 285, 299, 299, 314, 314, 321, 321, 324, 324, 429, 429, 441, 441, 444, 444, 460, 460, 475, 475, 479, 479, 497, 497, 503, 503, 553, 553, 562, 562, 812, 812, 822, 822, 840, 840, 849, 849, 895, 895, 896, 896, 971, 971, 974, 974]}, "dispersion_cm-1": {"(ζ, 0, 0)": {"ζ = 0": [0, 0, 0, 51, 99, 102, 110, 116, 120, 126, 136, 141, 149, 151, 165, 167, 168, 175, 176, 180, 181, 182, 199, 216, 218, 229, 243, 244, 248, 252, 264, 269, 274, 277, 281, 281, 283, 290, 298, 298, 302, 310, 312, 312, 327, 334, 341, 351, 374, 382, 385, 395, 418, 424, 433, 459, 464, 466, 489, 502, 522, 533, 540, 542, 544, 550, 561, 575, 807, 816, 816, 818, 838, 841, 861, 869, 884, 893, 906, 909, 934, 938, 944, 950], "ζ = 1/4*": [25, 29, 49, 51, 84, 97, 100, 124, 126, 127, 135, 142, 149, 149, 158, 166, 173, 174, 178, 180, 182, 185, 190, 209, 229, 233, 241, 243, 248, 254, 260, 266, 269, 272, 284, 284, 289, 290, 297, 298, 300, 310, 314, 318, 327, 331, 342, 349, 378, 382, 385, 392, 420, 423, 438, 456, 464, 466, 490, 499, 525, 533, 541, 542, 544, 547, 565, 574, 808, 814, 817, 817, 839, 841, 862, 867, 886, 892, 908, 909, 934, 937, 946, 950], "ζ = 1/2": [44, 44, 57, 57, 94, 94, 94, 94, 128, 128, 145, 145, 149, 149, 157, 157, 174, 174, 179, 179, 185, 185, 196, 196, 239, 239, 239, 239, 253, 253, 256, 256, 270, 270, 288, 288, 288, 288, 298, 298, 305, 305, 322, 322, 324, 324, 344, 344, 383, 383, 385, 385, 422, 422, 447, 447, 465, 465, 494, 494, 530, 530, 543, 543, 543, 543, 570, 570, 811, 811, 817, 817, 840, 840, 864, 864, 889, 889, 910, 910, 936, 936, 949, 949]}, "(0, ζ, 0)": {"ζ = 0": [0, 0, 0, 51, 99, 101, 110, 116, 120, 126, 136, 141, 149, 151, 162, 165, 168, 168, 175, 176, 182, 190, 199, 216, 218, 236, 241, 243, 244, 248, 263, 264, 269, 274, 277, 281, 283, 290, 298, 298, 302, 310, 312, 322, 324, 328, 341, 360, 374, 382, 385, 395, 418, 426, 433, 452, 466, 489, 491, 502, 512, 533, 540, 542, 544, 549, 561, 575, 807, 811, 816, 816, 838, 841, 845, 869, 884, 893, 909, 934, 938, 944, 945, 945], "ζ = 1/4*": [44, 49, 81, 90, 105, 107, 109, 109, 125, 138, 142, 146, 153, 161, 162, 163, 166, 169, 170, 174, 184, 190, 209, 210, 219, 229, 230, 236, 248, 252, 254, 255, 267, 270, 270, 275, 280, 298, 298, 305, 307, 317, 318, 319, 322, 327, 328, 347, 382, 392, 394, 397, 414, 426, 427, 448, 469, 488, 492, 501, 520, 533, 540, 542, 545, 551, 560, 571, 807, 811, 816, 817, 837, 838, 839, 851, 899, 906, 920, 932, 937, 940, 944, 945], "ζ = 1/2": [87, 87, 94, 94, 99, 99, 129, 129, 134, 134, 141, 141, 151, 151, 165, 165, 175, 175, 183, 183, 193, 193, 200, 200, 220, 220, 224, 224, 247, 247, 264, 264, 264, 264, 269, 269, 281, 281, 299, 299, 313, 313, 318, 318, 323, 323, 336, 336, 393, 393, 402, 402, 412, 412, 436, 436, 480, 480, 496, 496, 534, 534, 536, 536, 555, 555, 559, 559, 810, 810, 818, 818, 835, 835, 837, 837, 919, 919, 923, 923, 936, 936, 945, 945]}, "(0, 0, ζ)": {"ζ = 0": [0, 0, 0, 51, 99, 101, 110, 116, 120, 126, 137, 141, 149, 151, 162, 165, 168, 169, 176, 177, 180, 182, 199, 216, 218, 229, 241, 243, 244, 248, 263, 264, 269, 274, 281, 281, 283, 290, 298, 298, 302, 309, 310, 322, 325, 328, 334, 374, 382, 385, 386, 395, 418, 424, 435, 452, 464, 466, 490, 491, 502, 533, 542, 544, 549, 561, 575, 580, 807, 811, 816, 817, 838, 841, 845, 861, 869, 884, 893, 914, 934, 944, 945, 1018], "ζ = 1/4*": [56, 61, 62, 90, 98, 113, 115, 116, 125, 129, 131, 138, 139, 154, 157, 168, 168, 170, 175, 181, 184, 192, 201, 218, 218, 219, 225, 229, 236, 242, 251, 251, 252, 252, 276, 279, 281, 286, 290, 297, 303, 307, 308, 310, 312, 315, 341, 368, 389, 395, 409, 409, 438, 444, 445, 456, 468, 472, 480, 486, 501, 512, 534, 534, 552, 558, 571, 581, 809, 812, 818, 819, 842, 844, 847, 866, 871, 881, 886, 888, 947, 952, 973, 1016], "ζ = 1/2": [75, 75, 102, 102, 107, 107, 115, 115, 126, 126, 128, 128, 135, 135, 171, 171, 176, 176, 185, 185, 196, 196, 213, 213, 215, 215, 217, 217, 218, 218, 234, 234, 253, 253, 272, 272, 274, 274, 292, 292, 296, 296, 310, 310, 311, 311, 352, 352, 400, 400, 418, 418, 448, 448, 468, 468, 475, 475, 487, 487, 495, 495, 519, 519, 550, 550, 573, 573, 812, 812, 822, 822, 846, 846, 859, 859, 873, 873, 878, 878, 957, 957, 1002, 1002]}}, "density_of_states": {"bin_width_cm-1": 100, "percent_of_modes": [5, 21, 21, 11, 13, 9, 0, 0, 13, 6, 0]}, "mean_frequency_cm-1": 402, "mean_frequency_by_element_cm-1": {"Mn": 187, "Si": 576, "O": 466}, "debye_temperature_of_the_mean_frequency_K": 772, "widest_gap_cm-1": 226, "branch_groups": [{"branches": 68, "range_cm-1": [0, 581], "kinetic_energy_percent": {"O": 55, "Mn": 35}}, {"branches": 4, "range_cm-1": [807, 822], "kinetic_energy_percent": {"O": 88, "Si": 12}}, {"branches": 12, "range_cm-1": [835, 1018], "kinetic_energy_percent": {"O": 60, "Si": 40}}], "zero_point_energy_meV_per_atom": 74.8, "vibrational_free_energy_meV_per_atom": {"50 K": 75, "100 K": 73, "200 K": 65, "298 K": 49, "600 K": -32, "1000 K": -195}, "vibrational_entropy_J_per_K_mol_atoms": {"50 K": 1.0, "100 K": 4.3, "200 K": 11.9, "298 K": 18.4, "600 K": 32.8, "1000 K": 44.7}, "isochoric_heat_capacity_J_per_K_mol_atoms": {"50 K": 2.5, "100 K": 7.6, "200 K": 14.4, "298 K": 18.1, "600 K": 22.6, "1000 K": 24.0}, "isochoric_specific_heat_at_298_K_J_per_g_K": 0.628, "mean_on_site_force_constant_N_per_m": {"Mn": 138, "Si": 709, "O": 263}, "rms_displacement_along_one_axis_at_298_K_Å": {"Mn": 0.085, "Si": 0.068, "O": 0.084}, "rms_displacement_along_one_axis_at_0_K_Å": {"Mn": 0.045, "Si": 0.041, "O": 0.056}, "rms_displacement_by_axis_at_298_K_Å": {"Mn": {"a": 0.091, "b": 0.082, "c": 0.081}, "Si": {"a": 0.072, "b": 0.071, "c": 0.059}, "O": {"a": 0.089, "b": 0.086, "c": 0.076}}}, "measured": ["The measured heat capacity is 18.39 J/(K·mol of atoms), at 298 K (assessed by Robie and Hemingway, U.S. Geological Survey Bulletin 2131, 1995).", "The measured standard entropy is 22.27 J/(K·mol of atoms), at 298 K (assessed by Robie and Hemingway, U.S. Geological Survey Bulletin 2131, 1995).", "A measured heat capacity is at constant pressure, and so tends to lie above one at constant volume. It also includes any share of the spins and of the conduction electrons.", "A measured entropy includes any share of the spins and of the conduction electrons, and what expansion adds, which a value at a fixed volume leaves out.", "Measured: Debye temperature 535.2 K (olivine, single crystal, 298 K, from elastic constants, Hill average of single-crystal constants, resonance).", "Measured: Debye temperature 533 K (single crystal, from elastic constants, mean sound speed from measured single-crystal elastic constants).", "Measured: Debye temperature 535 K (300 K, from elastic constants).", "Measured: heat capacity 31.04 cal/(mol K), or 18.553 J/(K·mol of atoms) (tephroite, 298 K).", "Measured: heat capacity 134 J/(mol K) (olivine, 298 K).", "Measured: heat capacity 129.9 J/(mol K), or 18.56 J/(K·mol of atoms) (298 K).", "Measured: standard entropy 36.9 cal/(mol K) (298 K).", "Measured: standard entropy 155.9 J/(mol K) (298.15 K, evaluated compilation).", "Measured: standard entropy 156.4 J/(mol K), or 22.343 J/(K·mol of atoms) (tephroite, 298 K)."], "structure": {"cell": {"a": 10.586, "b": 6.273, "c": 4.903}, "sites": [["Mn", "4a", 0, 0, 0], ["Mn", "4c", 0.219, 0.25, 0.486], ["Si", "4c", 0.4034, 0.25, 0.9269], ["O", "4c", 0.0467, 0.25, 0.7105], ["O", "4c", 0.4063, 0.25, 0.2575], ["O", "8d", 0.164, 0.5415, 0.2867]], "relaxed_in": "r²SCAN+U (U = 1.7 eV on Mn)", "starting_structure": "a measured one from the Crystallography Open Database"}, "ground_state": {"method": "r²SCAN+U", "program": "dft", "energy_above_hull_meV_per_atom": 0, "magnetic_order": "antiferromagnetic"}, "notes_on_the_results": {"notes": ["The zone's boundary is listed only where a wave doubles the cell. The softest mode there has 60% of its kinetic energy on Mn, 28% on O and 12% on Si, and moves the atoms mostly along b. Mn moves furthest.", "The forces are those of its calculated antiferromagnetic order at 0 K."]}, "run_times": {"this_property": ["r²SCAN+U single point, 115 runs (spin-polarised): from 22 s (28 atoms, 64 k-points) to 2.0 min (56 atoms, 32 k-points) on 16 vCPUs (AMD EPYC), summing to 2.3 h.", "r²SCAN+U single point, 42 runs (112 atoms, 16 k-points, spin-polarised): 2.2 to 5.8 min each on 16 vCPUs, summing to 2.0 h.", "PBEsol+U single point (28 atoms, 36 k-points, spin-polarised): 24 s on 4 vCPUs (AMD EPYC).", "PBEsol+U single point (28 atoms, 120 k-points, spin-polarised): 17 s on 16 vCPUs (AMD EPYC).", "PBEsol+U relaxation (28 atoms, 36 k-points, spin-polarised, 5 steps): 15 s on 16 vCPUs (AMD EPYC).", "PBEsol+U single point with band energies, 2 runs (28 atoms, 120 k-points, spin-polarised): 25 s (bands at 20 k-points) and 35 s (bands at 89 k-points) on 16 vCPUs (AMD EPYC).", "PBEsol+U DFPT permittivity and Born charges with their ground state (28 atoms, 48 k-points, 192-point k-mesh for the field's response in a reduced basis, spin-polarised): 7.9 min on 16 vCPUs (AMD EPYC).", "phonopy, phonon spectrum and thermal properties from given force constants (28 atoms): 6 s on 4 vCPUs (AMD EPYC).", "phonopy, phonon density of states from given force constants (28 atoms): 3 s on 4 vCPUs (AMD EPYC).", "phonopy, phonon dispersion from given force constants (28 atoms): 2 s on 4 vCPUs (AMD EPYC).", "Together these used 71 vCPU-hours."]}}